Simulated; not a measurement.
{"formula": "KCu2ICl2", "space_group": "P2_1/m", "property": "refractive index and optical absorption", "method": {"name": "r²SCAN+rVV10 by independent particles, moved to HSE06's gap, without excitons, local fields, phonons or spin–orbit coupling", "program": "dft", "known_error": "In our tests on 54 crystals with direct gaps over 1.2 eV, it missed the refractive index measured below the gap by 3% on average, while Abbe numbers were about a quarter too high, and absorption near the edge was often only half the measured."}, "notes": ["If p, d or f levels of I form a band edge, spin–orbit coupling mixes them, which can brighten a weak or forbidden transition, though not one that parity forbids, and can shrink the spread between polarisations.", "The onsets share the error of HSE06's gap. In our tests on 80 compounds of Cu or Ag, HSE06 missed the measured gap by 0.35 eV on average, and was usually too narrow.", "The remaining notes are on the crystal's structure and ground state.", "r²SCAN binds monovalent Cu in halides too weakly against divalent Cu and the metal, by 0.3 to 0.5 eV for each Cu atom in our tests against measurement. So it makes the real CuCl, CuBr and CuI unstable, and halides with less Cu too stable.", "r²SCAN+rVV10 puts Cu's and Ag's filled d levels too high, so such a compound's gap is typically 1 to 2 eV too narrow, and can close."], "caution": "Some of these results are doubtful; see the notes after them.", "structure": {"cell": {"a": 7.237, "b": 5.15, "c": 8.441, "beta": 111.22}, "sites": [["K", "2e", 0.1745, 0.25, 0.3723], ["Cu", "4f", 0.3899, 0.5008, 0.8448], ["I", "2e", 0.7325, 0.25, 0.9323], ["Cl", "2e", 0.1018, 0.25, 0.7094], ["Cl", "2e", 0.61, 0.25, 0.3898]], "relaxed_in": "r²SCAN+rVV10", "starting_structure": "a calculated one, made by putting other elements into a structure from the Materials Project or the Crystallography Open Database and relaxing it with the learned potential PET-OMat"}, "values": {"refractive_index_at_long_wavelengths": 1.97, "electronic_permittivity": 3.87, "refractive_index_at_589_nm": 2.03, "refractive_index_at_589_nm_by_polarisation": {"at 33° from c": 1.99, "along b": 2.0, "at 12° from a": 2.09}, "birefringence_at_long_wavelengths": 0.078, "birefringence_at_589_nm": 0.098, "abbe_number": 22, "onset_of_direct_absorption_at_1_per_μm_eV": 3.8, "onset_above_band_gap_eV": 0.28, "onset_of_direct_absorption_at_10_per_μm_eV": 4.33, "direct_absorption_at_589_nm_per_μm": 0, "efficiency_of_an_ideal_solar_cell_0.5_μm_thick_by_direct_absorption_percent": 0.5}, "ground_state": {"method": "r²SCAN+rVV10", "program": "dft", "energy_above_hull_meV_per_atom": 4, "magnetic_order": "none"}, "notes_on_the_results": {"notes": ["Every transition is moved up by 1.06 eV, which makes the least direct gap 3.53 eV, as in HSE06. That is also its band gap.", "The transition across r²SCAN+rVV10's least direct gap, at Γ, is weak: its Kane energy 2|p|²/m is 0.28 eV, as a mean over polarisations. The first transition at that point whose mean Kane energy is 1 eV or more lies 0.56 eV higher.", "Some polarisation reaches 1 per μm at 3.69 eV, and at 4.18 eV all of them do, a spread of 0.49 eV. The first polarisation lies at 50° from a and the last at 36° from c, 25° apart.", "Up to 11 eV, the mean ε₂, smoothed by 0.1 eV, has peaks of 3.0 at 4.6 eV, 2.9 at 5.9 eV and 5.2 at 9.7 eV.", "Spin–orbit coupling, which is left out, narrows the least direct gap by 0.09 eV, and may move the onsets by as much."]}, "run_times": {"this_property": ["HSE06 single point with band energies (12 atoms, 36 k-points, bands at 5 k-points): 37 s on 16 vCPUs (Intel Xeon).", "r²SCAN+rVV10 single point with independent-particle optics (12 atoms, 60 k-points, 30-point k-mesh for the optics, 132 bands, k·p interpolation between the k-points): 53 s on 4 vCPUs (Intel Xeon).", "r²SCAN+rVV10 single point with independent-particle optics (12 atoms, 60 k-points, 1 k-point for the optics, 22 empty bands): 35 s on 4 vCPUs (Intel Xeon).", "Together these used 16 vCPU-minutes."]}}